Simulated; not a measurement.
{"formula": "Rb2KPa3S8", "space_group": "R3m", "property": "band gap", "method": {"name": "HSE06, without phonons or spin–orbit coupling", "program": "dft", "known_error": "We have no test on such magnets, and in our tests on four magnetic dioxides of actinides HSE06 missed the measured gap by 0.3 eV on average."}, "notes": ["HSE06 with spin–orbit coupling isn't set up here for magnets.", "Spin–orbit coupling, which is left out, splits a partly filled f shell, and may change this gap markedly.", "Coordinates of k are in the reciprocal axes of the conventional cell.", "The remaining notes are on the crystal's structure and ground state.", "Few compounds of Pa have been made, so a missing competing phase is likelier than usual.", "A partly filled 5f shell has several states in r²SCAN, and a calculation can end in one that is up to 0.1 eV per atom above the lowest, with another gap and another ranking of the magnetic orders.", "r²SCAN+rVV10 can give a metal moments that are too large, or that the real one lacks, and can choose the wrong order."], "caution": "The crystal's structure or ground state is in some doubt; see the notes after the results.", "structure": {"cell": {"a": 8.232, "c": 23.338}, "sites": [["Rb", "3a", 0, 0, 0], ["Rb", "3a", 0, 0, 0.3652], ["K", "3a", 0, 0, 0.6304], ["Pa", "9b", 0.1664, 0.8336, 0.8332], ["S", "3a", 0, 0, 0.2275], ["S", "3a", 0, 0, 0.7704], ["S", "9b", 0.1502, 0.8498, 0.1064], ["S", "9b", 0.182, 0.818, 0.5607]], "relaxed_in": "r²SCAN+rVV10", "starting_structure": "a calculated one from the Alexandria database"}, "values": {"band_gap_eV": 0.29, "gap_type": "direct", "valence_top_at": "zone-boundary point k = (0, 0.5, 1)", "conduction_bottom_at": "zone-boundary point k = (0, 0.5, 1)", "least_direct_gap_eV": 0.29, "band_gap_with_spin_orbit_eV": null, "sizes_of_the_largest_moments_within_atomic_spheres_μB": {"Pa": 0.9}}, "ground_state": {"method": "r²SCAN+rVV10", "program": "dft", "energy_above_hull_meV_per_atom": 103, "band_gap_eV": 0.0, "band_gap_with_spin_orbit_eV": 0.0, "magnetic_order": "ferromagnetic", "kind_of_order_is_decided_in_this_method": false}, "notes_on_the_results": {"notes": ["Both edges belong to the majority spin.", "The conduction bands are as low at the zone-boundary point k = (0.5, 0, 0.5), to within 0.01 eV.", "HSE06 was started in more than one way, since it can stay in whichever state of an open shell it begins with.", "The run that is given began from a filling of the orbitals that a search in PBEsol+U had found, with a U on the d or f orbitals in its semilocal first stage alone.", "It ends 4.8 meV per atom below the state that HSE06 reaches from r²SCAN+rVV10's moments alone, on the same structure.", "The remaining notes are on the crystal's structure and ground state.", "The ground state's moments on protactinium are the spins alone, without the orbital moments that spin–orbit coupling brings. The real moments on protactinium, and their order, may be quite different, or they may vanish.", "The magnetic order is undecided, since an order that lay near or below parallel spins in rougher runs has no final run on this structure.", "A distortion to a lower symmetry strains the crystal by up to 1.7% and shifts atoms by up to 0.05 Å, which is averaged out in the structure that is given.", "The ground state's Fermi level lies about 0.3 eV above a gap of about 1.7 eV, with 2 electrons between them for every 14 atoms. r²SCAN puts the filled 5f levels of protactinium too high and the empty ones too low, which can close a gap, and then makes its magnetic order unreliable.", "Spin–orbit coupling takes the ground state's density of states at the Fermi level from 0.22 to 0.29 per eV per atom."]}, "run_times": {"this_property": ["HSE06 single point with band energies, 3 runs (14 atoms, 36 k-points, spin-polarised): from 17 min (bands at 8 k-points) to 36 min (bands at 7 k-points) on 32 vCPUs (Intel Xeon), summing to 72 min.", "PBEsol+U single point, 2 runs (14 atoms, 6 k-points, spin-polarised): 39 to 82 s each on 4 vCPUs (Intel Xeon).", "PBEsol+U search for the lowest filling of the orbitals (14 atoms, 6 k-points, spin-polarised, light settings): 3.2 min on 4 vCPUs (Intel Xeon).", "Together these used 39 vCPU-hours."]}}